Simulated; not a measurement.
{"formula": "Pt2ZrAl", "space_group": "P6_3/mmc", "property": "surface energy and work function", "of": {"face": "(1 0 -1 1)", "terminations": ["Al, with Zr at 0.28 Å beneath it as cut", "Zr, with Pt at 0.58 Å beneath it as cut"]}, "method": {"name": "r²SCAN on a slab", "program": "dft", "known_error": "In our r²SCAN tests, work functions were 0.2 eV too low on average and up to 0.7 (37 faces of 16 crystals), and five elements' mean surface energies within 21% of measurement; compounds' are untested."}, "notes": ["The surface stress is rough: in our test on one face of a metal, it went from 0.8 to 1.9 N/m with the mesh and the thickness.", "The slab's two sides differ, so its energy and stress are their means, and any pair of numbers is in the order of the terminations.", "The slab is bare and stoichiometric. A learned potential (PET-OMat) chose its cut and starting positions, from which r²SCAN relaxed it, with its middle held. A reconstruction may have been missed, and no other thickness was tried.", "The values leave out spin–orbit coupling."], "structure": {"cell": {"a": 4.272, "c": 8.684}, "sites": [["Zr", "2c", "1/3", "2/3", 0.25], ["Pt", "4f", "1/3", "2/3", 0.587], ["Al", "2a", 0, 0, 0]], "relaxed_in": "r²SCAN", "starting_structure": "a guess, made by putting other elements into a known structure and scaling its cell", "slab": {"atoms": 32, "thickness_A": 13.6, "surface_cell": {"a": 4.27, "b": 9.68, "gamma": 77.2}}}, "values": {"mean_surface_energy_J_per_m2": 2.12, "work_function_eV": [3.78, 3.59], "mean_tensile_surface_stress_averaged_over_directions_N_per_m": 0.5, "outer_atoms_move_out_from_slab_middle_A": [{"Al": -0.17}, {"Zr": -0.41}]}, "ground_state": {"method": "r²SCAN", "program": "dft", "energy_above_hull_meV_per_atom": 0, "magnetic_order": "none"}, "notes_on_the_results": {"notes": ["The cut breaks 17.4 Zr–Al (3.29 Å), 14.9 Pt–Zr (2.84 to 2.93 Å), 12.4 Pt–Al (2.58 Å) and 7.4 Pt–Pt (2.89 Å) bonds per nm², for the two new faces together.", "Another cut of this face gives 2.12 J/m²."]}, "run_times": {"this_property": ["The learned potential PET-OMat, first guess at the structure, which DFT may not use (8 atoms): 7 s on 4 vCPUs (AMD EPYC).", "The learned potential PET-OMat, screening and relaxations of candidate slabs, 4 runs (at most 112 atoms): from 25 s (1 face) to 3.1 min (13 faces) on 16 vCPUs, summing to 5.4 min.", "r²SCAN relaxation in a fixed cell, 5 runs (cell with vacuum): from 30 s (24 atoms, 45 k-points, 6 steps) to 2.9 min (64 atoms, 18 k-points, 5 steps) on 16 vCPUs, summing to 7.8 min.", "r²SCAN single point, 6 runs: from 12 s (16 atoms, 169 k-points, cell with vacuum) to 2.4 min (32 atoms, 78 k-points, cell with vacuum) on 16 vCPUs, summing to 7.0 min.", "r²SCAN single point, 3 runs (8 atoms): from 24 s (1,352 k-points) to 2.5 min (1,560 k-points) on 4 vCPUs (Intel Xeon), summing to 4.3 min.", "Together these used 5.7 vCPU-hours.", "These runs were for 5 cuts of its faces together."]}}